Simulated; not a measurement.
{"layers_of": "OH", "formula": "HO", "series": "Only the coverage changes.", "face": "Co(0001)", "about": "Part of a network of reactions for the thermal atomic layer deposition of Co on itself. The slab was cut from the crystal at rev-vdW-DF2's lattice (a = 2.478, c = 4.003 Å), and is 6.0 Å thick, with its lowest 50% of atoms held. It's a magnet in rev-vdW-DF2, with up to 1.7 μB on an atom, and the learned potentials that proposed its structures take no spin. In rev-vdW-DF2's tests of this slab with Cl, CO and an adatom, a finer k-mesh than the energies' moved an energy of adsorption by up to 0.02 eV (1.2%), a wider cell (where the site was the same) by 0.01 eV (0.7%), and more held layers by 0.02 eV (0.9%), where the percentages are of those energies' mean size. r²SCAN+rVV10 makes the clean slab a stronger magnet than rev-vdW-DF2 does (1.80 μB an atom against 1.67), and can stand apart on it: counted from CH₄ and H₂, it puts a C atom 0.67 eV higher, against at most 0.13 on the pure metals without spin.", "method": "Plane-wave PAW DFT in our DFT code. rev-vdW-DF2 made the structures and vibrations, from starts that learned potentials proposed, and r²SCAN+rVV10, optB88-vdW and RPBE are single points on those structures. optB88-vdW is close kin to rev-vdW-DF2, so their agreement shows little. RPBE has no dispersion, so it binds large fragments too weakly, to the slab and to each other. A star marks what is adsorbed. Energies are electronic, with no zero-point energy unless they say so. PET-MAD ran with D3 dispersion. The slab is Co64, with its lowest 32 atoms held, in a cell of 0.85 nm² by 22.5 Å, with a dipole correction. Its k-mesh is 2×2 shifted for structures and 3×3 shifted for energies, which are extrapolated from a Gaussian smearing of 0.2 eV. Each energy had a search for lower electronic states. rev-vdW-DF2's also tested for a magnet, and the other methods have spin only where it found one. Each layer is the lowest that was found with every copy whole and touching the slab, and with no atom of the slab over about 1.8 Å from its site. It has to repeat with the cell, so an order that doesn't fit is missed. Copies may not come within bonding distance, of about 1.25 single bonds, except by metal, Si or B atoms, or as bare P. Nothing here tests a layer against breaking up, or against a compound of the film.", "known_errors": ["Against 9 binding energies of H, O and small molecules on Ru, Rh and Ir, derived from measurements, the mean absolute error was 0.33 eV (29% of the mean size) in rev-vdW-DF2, 0.49 (43%) in r²SCAN+rVV10, 0.33 (29%) in optB88-vdW and 0.29 (25%) in RPBE. In rev-vdW-DF2, all of them were too strong. RPBE's error is mostly that of NH₃ and two alkanes, which it binds too weakly or not at all. In rev-vdW-DF2, 7 differences between them of over 0.2 eV (0.61 on average) were 25% off, and 100% had the right sign. So rev-vdW-DF2 missed our pass mark (0.2 eV and 25%, with differences under 50% off and 85% right in sign). Trends between faces are barely tested. No measured case had a halogen, a precursor or a large ligand, or was on Mo or a compound.", "Against the 7 densest layers seen in vacuum on Ru and Rh, the mean absolute error was 0.10 of a layer (17% of the mean size) in rev-vdW-DF2, 0.14 (23%) in r²SCAN+rVV10, 0.10 (17%) in optB88-vdW and 0.08 (14%) in RPBE. Ours end where one more molecule binds by under 30 kT, partly at assumed temperatures, and Cl's and Br's were 56% and 31% too dense in rev-vdW-DF2, though slow sticking may limit the measured ones. Against 2 measured falls of binding with coverage on Ru, the mean absolute error was 0.18 eV (41% of the mean size) in rev-vdW-DF2, 0.15 (34%) in r²SCAN+rVV10, 0.18 (40%) in optB88-vdW and 0.07 (16%) in RPBE. So rev-vdW-DF2 met our pass mark (20% in the layers, and 0.2 eV and 50% in the falls). No measured case was of a large ligand, or on Mo or a compound.", "For 42 random fragments and faces, a search twice as long from another seed differed by 0.010 eV a copy on average over 216 counts (4% of their mean change with coverage), and 0.24 at worst, where no atom of the slab had moved by over 0.8 Å. Where one had, it was 0.037 eV a copy on average over 69 counts (11% of their mean change with coverage), and 0.23 at worst.", "In 54 random cases with no spin in the narrower cells, VASP's r²SCAN+rVV10 gave the changes in a copy's mean energy with coverage within 0.011 eV of this program's on average (2.4% of their mean size), and 0.05 eV at worst."], "search": "At each count the learned potential PET-MAD began 80 to 96 relaxations, of ordered and random arrangements and of changes to the lowest. Another learned potential also ranked the lowest, with short anneals. DFT relaxed up to 4 of each count, and a lower one may exist.", "reaction": "H2O(g) → OH* + 0.5 H2(g)", "how_to_read": "A further copy's energy is the mean for those added since the row before. Structures have z from the clean slab's highest atom. Distances between copies leave out H. Only the last listed copy vibrates, with everything else still, and it needn't be a typical one.", "clean_face_in_rev-vdW-DF2": {"sides_Å": [[9.91, 0.0], [-4.96, 8.58]], "repeats_of_its_smallest_cell": 16, "work_function_eV": 5.21, "highest_atoms_Å": "Co 0.00 1.43 -1.94; Co -1.24 3.57 -1.94; Co -2.48 5.72 -1.94; Co -3.72 7.87 -1.94; Co 2.48 1.43 -1.94; Co 1.24 3.57 -1.94; Co 0.00 5.72 -1.94; Co -1.24 7.87 -1.94; Co 4.96 1.43 -1.94; Co 3.72 3.57 -1.94; Co 2.48 5.72 -1.94; Co 1.24 7.87 -1.94; Co 7.44 1.43 -1.94; Co 6.20 3.58 -1.94; Co 4.96 5.72 -1.94; Co 3.72 7.87 -1.94; Co 1.24 0.71 0.00; Co 0.00 2.86 0.00; Co -1.24 5.01 0.00; Co -2.48 7.15 0.00; Co 3.72 0.72 0.00; Co 2.47 2.86 0.00; Co 1.24 5.01 0.00; Co 0.00 7.15 0.00; Co 6.19 0.71 0.00; Co 4.95 2.86 0.00; Co 3.72 5.01 0.00; Co 2.48 7.15 0.00; Co 8.67 0.71 0.00; Co 7.43 2.86 0.00; Co 6.19 5.01 0.00; Co 4.95 7.15 0.00"}, "layers": [{"copies": 1, "per_nm²": 1.2, "each_further_copy_eV": {"rev-vdW-DF2": -0.57, "r²SCAN+rVV10": -0.87, "optB88-vdW": -0.61, "RPBE": -0.04, "range": "0.83 eV, 159% of their mean size (0.30 eV without RPBE)", "signs": "agree"}, "in_rev-vdW-DF2": {"copies_by_their_bonds": {"O to 3 Co": 1}, "bonds_to_the_slab_Å": {"O–Co": "1.99"}, "mean_bader_charge_e": -0.57, "work_function_eV": 4.67, "moment_of_the_cell_μB": {"clean": 106.89, "with_it": 107.0}, "largest_move_of_a_slab_atom_Å": 0.1, "the_last_copy's_wavenumbers_cm-1": "262 266 411 506 506 3645", "structure_Å": "O 4.96 5.72 1.38; H 4.96 5.71 2.35"}}, {"copies": 4, "per_nm²": 4.7, "each_further_copy_eV": {"rev-vdW-DF2": -0.4, "r²SCAN+rVV10": -0.66, "optB88-vdW": -0.45, "RPBE": 0.13, "range": "0.79 eV, 193% of their mean size (0.26 eV without RPBE)", "signs": "differ, but only by RPBE's"}, "mean_of_all_copies_eV": {"rev-vdW-DF2": -0.45, "r²SCAN+rVV10": -0.71, "optB88-vdW": -0.49, "RPBE": 0.08}, "in_rev-vdW-DF2": {"copies_by_their_bonds": {"O to 3 Co": 4}, "bonds_to_the_slab_Å": {"O–Co": "1.98 to 2.04"}, "to_the_nearest_other_copy_Å": "3.13 to 4.18", "mean_bader_charge_e": -0.6, "work_function_eV": 3.3, "moment_of_the_cell_μB": {"clean": 106.89, "with_it": 107.79}, "largest_move_of_a_slab_atom_Å": 0.13, "the_last_copy's_wavenumbers_cm-1": "245 258 397 425 442 3646", "structure_Å": "O 4.96 1.44 1.40; H 4.89 1.43 2.37; O -2.60 4.20 1.45; H -2.63 4.20 2.42; O 0.11 5.78 1.42; H 0.16 5.80 2.39; O 3.73 7.87 1.39; H 3.79 7.86 2.36"}}, {"copies": 6, "per_nm²": 7.1, "each_further_copy_eV": {"rev-vdW-DF2": -0.27, "r²SCAN+rVV10": -0.49, "optB88-vdW": -0.33, "RPBE": 0.23, "range": "0.72 eV, 218% of their mean size (0.22 eV without RPBE)", "signs": "differ, but only by RPBE's"}, "mean_of_all_copies_eV": {"rev-vdW-DF2": -0.39, "r²SCAN+rVV10": -0.64, "optB88-vdW": -0.44, "RPBE": 0.13}, "in_rev-vdW-DF2": {"copies_by_their_bonds": {"O to 3 Co": 4, "O to 2 Co": 2}, "bonds_to_the_slab_Å": {"O–Co": "1.97 to 2.06"}, "to_the_nearest_other_copy_Å": "2.77 to 3.58", "mean_bader_charge_e": -0.59, "work_function_eV": 3.27, "moment_of_the_cell_μB": {"clean": 106.89, "with_it": 108.14}, "largest_move_of_a_slab_atom_Å": 0.17, "the_last_copy_is_bonded": "O to 3 Co", "the_last_copy's_wavenumbers_cm-1": "223 270 379 407 435 3638", "structure_Å": "O 5.23 5.87 1.50; H 5.73 6.54 2.03; O 1.39 8.00 1.41; H 1.49 8.04 2.38; O 3.74 3.49 1.39; H 3.92 3.75 2.31; O 8.69 2.11 1.41; H 8.78 2.05 2.38; O -3.11 8.16 1.68; H -2.39 8.58 2.18; O -0.05 5.55 1.42; H -0.12 5.39 2.38"}}, {"copies": 8, "per_nm²": 9.4, "each_further_copy_eV": {"rev-vdW-DF2": -0.26, "r²SCAN+rVV10": -0.5, "optB88-vdW": -0.33, "RPBE": 0.23, "range": "0.73 eV, 221% of their mean size (0.24 eV without RPBE)", "signs": "differ, but only by RPBE's"}, "mean_of_all_copies_eV": {"rev-vdW-DF2": -0.36, "r²SCAN+rVV10": -0.6, "optB88-vdW": -0.41, "RPBE": 0.16}, "in_rev-vdW-DF2": {"copies_by_their_bonds": {"O to 3 Co": 5, "O to 2 Co": 3}, "bonds_to_the_slab_Å": {"O–Co": "1.94 to 2.21"}, "to_the_nearest_other_copy_Å": "2.66 to 3.00", "mean_bader_charge_e": -0.58, "work_function_eV": 3.58, "moment_of_the_cell_μB": {"clean": 106.89, "with_it": 109.08}, "largest_move_of_a_slab_atom_Å": 0.27, "the_last_copy_is_bonded": "O to 2 Co", "the_last_copy's_wavenumbers_cm-1": "170 234 375 697 815 3509", "structure_Å": "O 4.96 5.92 1.41; H 4.96 5.97 2.38; O 1.28 7.37 1.60; H 1.09 6.51 2.06; O 3.66 3.40 1.42; H 3.45 3.17 2.35; O 7.57 1.17 1.52; H 7.14 0.41 1.98; O -2.33 8.52 1.44; H -2.33 8.59 2.41; O 0.35 4.89 1.71; H 0.41 3.97 2.06; O 7.43 4.23 1.51; H 7.48 4.10 2.47; O 0.47 2.00 1.71; H -0.37 1.64 2.07"}}, {"copies": 10, "per_nm²": 11.8, "each_further_copy_eV": {"rev-vdW-DF2": 0.01, "r²SCAN+rVV10": -0.18, "optB88-vdW": -0.02, "RPBE": 0.6, "range": "0.78 eV, 385% of their mean size (0.19 eV without RPBE)", "signs": "differ, but only by RPBE's"}, "mean_of_all_copies_eV": {"rev-vdW-DF2": -0.28, "r²SCAN+rVV10": -0.52, "optB88-vdW": -0.33, "RPBE": 0.25}, "in_rev-vdW-DF2": {"copies_by_their_bonds": {"O to 3 Co": 6, "O to 2 Co": 2, "O to 1 Co": 2}, "bonds_to_the_slab_Å": {"O–Co": "1.89 to 2.14"}, "to_the_nearest_other_copy_Å": "2.48 to 2.94", "mean_bader_charge_e": -0.55, "work_function_eV": 4.32, "moment_of_the_cell_μB": {"clean": 106.89, "with_it": 109.8}, "largest_move_of_a_slab_atom_Å": 0.35, "the_last_copy_is_bonded": "O to 3 Co", "the_last_copy's_wavenumbers_cm-1": "231 276 377 660 677 3320", "structure_Å": "O 6.53 2.28 1.43; H 7.32 1.79 1.93; O -1.07 6.06 1.46; H -0.18 5.81 1.95; O 1.01 2.65 1.69; H 1.09 3.57 2.10; O 8.59 0.97 2.00; H 9.36 1.51 2.30; O 1.20 5.23 1.99; H 1.94 5.83 2.24; O -3.85 6.16 1.47; H -3.88 6.09 2.44; O 3.76 3.66 1.38; H 3.77 3.73 2.36; O 5.04 -0.03 1.41; H 4.86 -0.10 2.37; O 3.38 6.99 1.66; H 3.46 7.90 2.08; O 2.30 0.30 1.54; H 1.89 1.03 2.07"}}, {"copies": 12, "per_nm²": 14.1, "each_further_copy_eV": {"rev-vdW-DF2": 0.47, "r²SCAN+rVV10": 0.0, "optB88-vdW": 0.39, "RPBE": 1.08, "range": "1.08 eV, 223% of their mean size (0.47 eV without RPBE)", "signs": "too near zero to tell"}, "mean_of_all_copies_eV": {"rev-vdW-DF2": -0.16, "r²SCAN+rVV10": -0.43, "optB88-vdW": -0.21, "RPBE": 0.39}, "in_rev-vdW-DF2": {"copies_by_their_bonds": {"O to 2 Co": 6, "O to 3 Co": 5, "O to 1 Co": 1}, "bonds_to_the_slab_Å": {"O–Co": "1.89 to 2.18"}, "to_the_nearest_other_copy_Å": "2.47 to 2.65", "mean_bader_charge_e": -0.53, "work_function_eV": 4.5, "moment_of_the_cell_μB": {"clean": 106.89, "with_it": 111.75}, "largest_move_of_a_slab_atom_Å": 0.48, "the_last_copy_is_bonded": "O to 3 Co", "the_last_copy's_wavenumbers_cm-1": "312 366 437 439 647 3533", "structure_Å": "O 6.31 6.59 1.64; H 6.74 7.21 2.27; O -1.17 3.57 1.34; H -1.17 3.65 2.31; O 1.40 7.67 1.31; H 1.62 7.66 2.26; O 3.79 5.85 1.70; H 4.60 5.62 2.21; O 1.08 1.94 1.57; H 1.24 2.71 2.17; O 1.56 4.47 1.76; H 2.39 4.94 2.07; O -0.70 6.11 1.74; H 0.09 5.62 2.07; O -1.75 8.51 1.67; H -1.15 7.82 2.03; O 9.12 0.09 1.74; H 9.85 0.67 2.05; O 6.86 1.57 1.79; H 7.64 1.02 2.06; O 3.82 2.61 1.77; H 3.66 1.69 2.08; O 6.02 3.83 1.26; H 5.76 3.51 2.16"}}], "denser_layers": "With 13 copies DFT's relaxations left no such layer: two copies came within bonding distance (7 starts). So the last row is where the search ended, and a real layer may saturate before or after it.", "lower_structures": ["In rev-vdW-DF2, with 10 in the cell, a start in which two copies came within bonding distance ended 0.47 eV a cell lower, so that layer is at best metastable.", "In rev-vdW-DF2, with 12 in the cell, a start in which two copies came within bonding distance ended 1.30 eV a cell lower, so that layer is at best metastable."], "whether_the_methods_agree_on_further_copies": {"margin_eV": 0.05, "on_each_member's_sign": {"agree": 0, "disagree": 4, "too_close_to_tell": 2}, "on_each_pair's_order": {"agree": 14, "disagree": 0, "too_close_to_tell": 1}}, "run_times": ["a search for a fragment's layers with the learned potential PET-MAD (104 atoms): 4,455 s on 16 vCPUs (AMD EPYC).", "anneals by molecular dynamics, and relaxations with a learned potential, and not DFT, 9 runs (66 to 96 atoms): 91 to 147 s each on one shared H100.", "relaxations with a learned potential, and not DFT, 9 runs (66 to 96 atoms): 1 to 7 s each on one shared H100.", "rev-vdW-DF2 relaxation of a slab in our DFT code, 41 runs (64 to 96 atoms): 82 to 1,895 s each on 16 vCPUs (AMD EPYC, Intel Xeon).", "rev-vdW-DF2 single point on a slab in our DFT code, with a search for lower electronic states, 8 runs (64 to 88 atoms): 123 to 367 s each on 16 vCPUs (AMD EPYC, Intel Xeon).", "r²SCAN+rVV10 single point on a slab in our DFT code, with a search for lower electronic states, 7 runs (64 to 88 atoms): 241 to 1,144 s each on 16 vCPUs (AMD EPYC, Intel Xeon).", "optB88-vdW single point on a slab in our DFT code, with a search for lower electronic states, 7 runs (64 to 88 atoms): 141 to 471 s each on 16 vCPUs (AMD EPYC, Intel Xeon).", "RPBE single point on a slab in our DFT code, with a search for lower electronic states, 7 runs (64 to 88 atoms): 100 to 405 s each on 16 vCPUs (AMD EPYC, Intel Xeon).", "rev-vdW-DF2 force constants of an adsorbate by finite differences in our DFT code, 6 runs (66 to 88 atoms): 203 to 921 s each on 16 vCPUs (AMD EPYC, Intel Xeon)."]}